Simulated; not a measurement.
{"formula": "Co3Ru", "space_group": "P-6m2", "property": "orbital make-up of the electronic states", "method": {"name": "r²SCAN, with Löwdin's projections of the states", "program": "our DFT code", "known_error": "In our tests on 61 crystals, our DFT code and VASP agreed within 0.05 eV on a centre and 1 point on a share nine times in ten, but another choice of orbitals often changes a share by 10 to 60% of itself, and typically moves a centre by 0.1 eV, or by 0.3 for an early metal's d and 0.7 for a metal's p."}, "notes": ["Our DFT code projects the states on free atoms' orbitals, made orthogonal by Löwdin's method, and our own script averages over energy, so counts and shares are approximate.", "A shell's centre is the mean energy of the middle 80% of its filled states, over all its element's atoms, and its marks are the means around their 10% and 90% points. Its count includes its share of the bonds, so a formally empty shell has one too.", "Energies are from the Fermi level, and states are counted down to −12 eV. A shell may have gaps between its marks, so its centre is a mean and needn't be a level. Weight in a distant band can pull a mark far out, and the centre too.", "Densities of states are of both spins, and are converged to about 5%, except beside narrow peaks and in dips. Those at the Fermi level are averaged over about 0.1 eV, so beside a steep edge they take in its tail.", "The rest of the states lies in shells that aren't named, such as most elements' outer s, or in no orbital, as between the atoms. Most metals' empty p shells aren't projected on, so their neighbours' counts and shares take in part of that weight.", "The remaining notes are on the crystal's structure and ground state.", "r²SCAN puts the magnetic metals Cr, Fe and Co too low in energy beside many of their compounds, so one that has been made can seem unstable, most of all where that element is among its competing phases.", "r²SCAN can give a metal moments that are too large, or that the real one lacks, and can choose the wrong order."], "caution": "The crystal's structure or ground state is in some doubt; see the notes after the results.", "structure": {"cell": {"a": 2.574, "c": 8.062}, "sites": [["Co", "1a", 0, 0, 0], ["Co", "2h", "1/3", "2/3", 0.2428], ["Ru", "1b", 0, 0, 0.5]], "relaxed_in": "r²SCAN", "starting_structure": "an ordered model of a disordered alloy, made by putting other elements into a structure from the Materials Project or the Crystallography Open Database and relaxing it with the learned potential PET-OMat"}, "values": {"filled_shells": {"Co 3d": {"electrons_per_atom": 7.7, "centre_eV": -2.65, "lower_mark_eV": -4.8, "upper_mark_eV": -0.7}, "Ru 4d": {"electrons_per_atom": 7.3, "centre_eV": -3.39, "lower_mark_eV": -5.9, "upper_mark_eV": -0.7}}, "states_at_the_fermi_level_per_eV_per_atom": 0.63, "mean_states_per_eV_per_atom_in_ranges_from_the_fermi_level": {"−1.5 to 0 eV": 1.25, "−0.3 to 0 eV": 0.82, "0 to 0.3 eV": 0.88, "0 to 1.5 eV": 1.22}, "shares_at_the_fermi_level_percent": {"Co 3d": 59, "Ru 4d": 24, "the rest": 17}, "states_at_the_fermi_level_per_eV_per_atom_of_its_element": {"Co 3d": 0.49, "Ru 4d": 0.62}}, "ground_state": {"method": "r²SCAN", "program": "our DFT code", "energy_above_hull_meV_per_atom": 150, "magnetic_order": "antiferromagnetic"}, "notes_on_the_results": {"notes": ["Within 1.5 eV of the Fermi level the density of states, per eV and atom and averaged over about 0.1 eV, is highest (2.16) at +1.20 eV. It stays above half of that from +0.98 to +1.48 eV. Within 1.5 eV of the Fermi level it is lowest (0.63) at the Fermi level.", "The remaining notes are on the crystal's structure and ground state.", "Another structure of this formula, one built by analogy with a form of RuIr₃, in space group I4/mmm, lies 11 meV per atom below the crystal."]}, "run_times": {"this_property": ["Our DFT code, r²SCAN single point with density of states (8 atoms, 768 k-points, 3,364-point k-mesh for the density of states, spin-polarised): 23 s on 16 vCPUs (AMD EPYC)."]}}